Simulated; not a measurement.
{"formula": "Li3ScPu2Te6", "space_group": "C2/m", "property": "electric field gradients and quadrupole couplings", "method": {"name": "r²SCAN+rVV10", "program": "dft", "known_error": "In our tests on 74 crystals, none a known magnet or with a U, 83 quadrupole couplings lay typically 10% from the measured ones, but small ones can be far off, and in four salts with nearly degenerate d orbitals Fe's Mössbauer splittings were mostly 1.6 to 3 times too large."}, "notes": ["The gradients are for atoms at rest. Vzz is the tensor's principal value of largest size. A coupling is the size of eQVzz/h, for the isotope's tabulated quadrupole moment Q (Stone, IAEA, INDC(NDS)-0833, 2021). A site's number counts its element's sites in the structure's order.", "Spin–orbit coupling is left out, which can move the gradients at and beside Pu and Te. In our tests it moved some heavy elements' by next to nothing, and Bi's in Bi₂Se₃ by over half.", "The gradients are those of the magnetic state, whose order, uneven filling of the orbitals or slight distortion can give a site a gradient or an asymmetry that the structure's symmetry forbids. Where it makes a site's atoms differ, the largest is given. An NQR line leaves out the hyperfine field of that order, which would split it.", "The remaining notes are on the crystal's structure and ground state.", "A partly filled 5f shell has several states in r²SCAN, and a calculation can end in one that is up to 0.1 eV per atom above the lowest, with another gap and another ranking of the magnetic orders.", "With moments on an open 5f shell, the gap in r²SCAN+rVV10 was typically one to two thirds of HSE06's in our tests, both without spin–orbit coupling, which may narrow them.", "With spin–orbit coupling a gap in r²SCAN+rVV10 is usually too narrow, so it needn't be nearer the real one than the gap without.", "r²SCAN+rVV10 can choose the wrong magnetic order, or give one to a crystal that really has none."], "caution": "The crystal's structure or ground state is in some doubt; see the notes after the results.", "structure": {"cell": {"a": 7.485, "b": 13.116, "c": 7.389, "beta": 110.19}, "sites": [["Li", "2a", 0, 0, 0], ["Li", "4g", 0, 0.3315, 0], ["Sc", "2d", 0, 0.5, 0.5], ["Pu", "4h", 0, 0.1667, 0.5], ["Te", "4i", 0.2675, 0, 0.7521], ["Te", "8j", 0.2432, 0.3418, 0.7541]], "relaxed_in": "r²SCAN+rVV10", "starting_structure": "a calculated one from the Alexandria database"}, "values": {"sites": {"Li1": {"Vzz_1e21_V_per_m2": 0.045, "asymmetry": 0.14, "isotope": "7Li", "quadrupole_coupling_size_MHz": 0.044, "highest_NQR_line_MHz": 0.022}, "Li2": {"Vzz_1e21_V_per_m2": -0.019, "asymmetry": 0.34, "isotope": "7Li", "quadrupole_coupling_size_MHz": 0.019, "highest_NQR_line_MHz": 0.01}, "Sc": {"Vzz_1e21_V_per_m2": -0.44, "asymmetry": 0.04, "Vzz_axis": "at 39° to its shortest bond (to Te)", "isotope": "45Sc", "quadrupole_coupling_size_MHz": 2.32, "highest_NQR_line_MHz": 0.497}, "Pu": {"Vzz_1e21_V_per_m2": null}, "Te1": {"Vzz_1e21_V_per_m2": 6.37, "asymmetry": 0.73}, "Te2": {"Vzz_1e21_V_per_m2": 5.24, "asymmetry": 0.33}}}, "ground_state": {"method": "r²SCAN+rVV10", "program": "dft", "energy_above_hull_meV_per_atom": 17, "magnetic_order": "antiferromagnetic"}, "notes_on_the_results": {"notes": ["In 10²¹ V/m², Vzz comes out as +8.91 (asymmetry 0.05) at Pu. That isn't given as a value, since the f shell may be partly filled, and this calculation can't be relied on for which of its orbitals are filled.", "The remaining notes are on the crystal's structure and ground state.", "The ground state's moments on plutonium are the spins alone, without the orbital moments that spin–orbit coupling brings. The real moments on plutonium, and their order, may be quite different, or they may vanish.", "The ground state's band edges weren't searched for again with spin–orbit coupling, so its gap with that may be too wide."]}, "run_times": {"this_property": ["r²SCAN+rVV10 single point with electric field gradients (24 atoms, 75 k-points, spin-polarised): 3.0 min on 16 vCPUs (Intel Xeon)."]}}